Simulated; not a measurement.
{"formula": "Sr2ZnP2", "space_group": "Cmc2_1", "property": "point defect", "of": {"defect": "La on Sr's site", "site": ["Sr", "4a", 0, 0.0348, 0]}, "method": {"name": "r²SCAN+rVV10 supercell at one k-point, searched from several starting structures in PBEsol, corrected for its size, and set against HSE06's band edges", "program": "VASP 6.6.1, with our DFT code for the band edges and the permittivity, and pydefect 0.10.1 for the correction"}, "notes": ["Charges from +1 to −1 were calculated, in a supercell of 50 atoms whose images lie 11.1 Å apart. There, at one mean-value k-point, away from Γ, VASP relaxed eleven defect structures with PBEsol, and then, with r²SCAN+rVV10, the best at each charge that the defect held. A relaxation stops, often at its first step in the second functional, once it is predicted to gain under 4 meV more in the first or 8 meV in the second, and that gain is counted. One that runs out of steps may have up to 50 meV left. The size correction (after Kumagai and Oba) uses a static permittivity of 14.3 to 18.2 by axis. Of two sites it is on the one that is lowest at a charge of +1, by 0.25 eV in PBEsol. Its other charges were started only there, and on another site its levels may differ.", "Only the nearest neighbours are listed, so longer bonds may be left out.", "The remaining notes are on the crystal's structure and ground state.", "The gap in r²SCAN+rVV10 is typically 20 to 30% too narrow, by our tests."], "caution": "Some of these results are doubtful; see the notes after them.", "values": {"host_band_gap_eV": 1.54, "stable_charges": [1, 0], "transition_levels": [{"charges": "+1/0", "above_valence_band_eV": 1.52, "below_conduction_band_eV": 0.02, "kind": "shallow donor"}], "formation_energy_with_fermi_level_at_valence_band_top_eV": {"+1": -0.55, "0": 0.98}, "formation_energy_with_fermi_level_in_mid_gap_eV": 0.22, "growth_for_these_energies": {"favours_the_defect": "most", "chemical_potentials_from_elements_at_0_K_eV": {"La": -2.43, "Sr": -1.53}, "in_equilibrium_with": ["solid Sr₄Zn₅₁ from the Materials Project", "solid SrZn₂P₂ from the Materials Project", "solid LaP from the Materials Project"]}}, "structure": {"cell": {"a": 4.197, "b": 16.093, "c": 7.395}, "sites": [["Sr", "4a", 0, 0.0348, 0], ["Sr", "4a", 0, 0.2064, 0.3281], ["Zn", "4a", 0, 0.4054, 0.1412], ["P", "4a", 0, 0.165, 0.7215], ["P", "4a", 0, 0.4385, 0.7982]], "relaxed_in": "r²SCAN+rVV10", "starting_structure": "a calculated one from the Alexandria database"}, "ground_state": {"method": "r²SCAN+rVV10", "program": "our DFT code", "energy_above_hull_meV_per_atom": 0, "magnetic_order": "none"}, "notes_on_the_results": {"notes": ["Aligned by the mean electrostatic potential, HSE06's valence-band top lies 0.28 eV below r²SCAN+rVV10's, and its conduction-band bottom 0.13 eV above r²SCAN+rVV10's, whose gap is 1.13 eV with the supercell's settings. Unless it is said below, a deep level stays put while those edges move, so its depth changes by that edge's shift.", "The level (+1/0) is shallow: no deeper state of its electron was found by a search that began in PBEsol, and a hydrogen-like model with a calculated band mass of 0.36 free-electron masses binds it by roughly 0.018 eV.", "At a charge of +1, it has 5 P at 2.88 to 3.03 Å and 4 Zn at 3.14 to 3.53 Å, where Sr had 5 P at 2.94 to 3.07 Å and 4 Zn at 3.14 to 3.52 Å.", "Where La has a partly filled d or f shell, its levels are less sure, since r²SCAN misplaces such a shell. At a charge of −1 the extra electrons spread widely from each of the search's usual starting structures that settled in PBEsol, whose conduction band lies too low. So four distorted starting structures were relaxed again at a k-point where that band lies 0.22 eV higher. None gave a settled structure with those electrons localised in the gap. A DX centre isn't ruled out.", "With the Fermi level at the valence-band top, the formation energy is 3.15 eV at a charge of −1. By these runs that charge is never stable, and in a larger cell the defect may not keep it.", "With the Fermi level less than 0.55 eV above the valence-band top its energy is below zero, so it would form until it had pushed the Fermi level back."], "on_the_method": {"known_error": "Twenty donors' levels were 0.15 eV from measured ones on average, but the seven deeper than 0.1 eV were 0.4 off and the worst 1.4; formation energies were 0.5 eV off for Schottky and Frenkel pairs, nearly all in halides, and a like calculation of neutral oxygen vacancies was 0.8 eV off."}}, "run_times": {"this_property": ["Our DFT code, r²SCAN single point, 2 runs (10 atoms): 15 s (160 k-points) and 18 s (48 k-points) on 4 vCPUs (AMD EPYC).", "Our DFT code, r²SCAN single point with band energies, 2 runs (10 atoms, 48 k-points): 11 s (bands at 8 k-points) and 24 s (bands at 66 k-points) on 4 vCPUs (AMD EPYC).", "Our DFT code, HSE06 single point (10 atoms, 80 k-points): 48 s on 16 vCPUs (AMD EPYC).", "Our DFT code, r²SCAN single point with band energies (10 atoms, 80 k-points, bands at 4 k-points): 19 s on 4 vCPUs (Intel Xeon).", "Our DFT code, r²SCAN DFPT Γ-point phonons, permittivity and Born charges with their ground state (10 atoms, 120 k-points, 540-point k-mesh for the density and further k-points of its own for the field's response): 68 s on 16 vCPUs (AMD EPYC).", "pydefect, finite-size charge corrections, 11 runs: 1 to 3 s each on 4 vCPUs, summing to 25 s.", "Its runs, timed or not, include those on the perfect crystal, and any on an element, but not those behind its hull of competing phases."]}}